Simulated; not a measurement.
{"formula": "Ca2Sn3O8", "space_group": "P6_3mc", "property": "refractive index and optical absorption", "method": {"name": "r²SCAN by independent particles, moved to HSE06's gap, without excitons, local fields, phonons or spin–orbit coupling", "program": "dft", "known_error": "In our tests on 54 crystals with direct gaps over 1.2 eV, it missed the refractive index measured below the gap by 3% on average, while Abbe numbers were about a quarter too high, and absorption near the edge was often only half the measured."}, "notes": ["The onsets share the error of HSE06's gap. In our tests on 31 oxides and halides of Zn, Cd, Ga, In, Ge, Sn or Sb, HSE06's gap was nearly always narrower than the measured one, by 0.55 eV on average.", "The remaining notes are on the crystal's structure and ground state.", "The gap in r²SCAN is typically 20 to 30% too narrow, by our tests."], "caution": "The crystal's structure or ground state is in some doubt; see the notes after the results.", "structure": {"cell": {"a": 6.391, "c": 10.432}, "sites": [["Ca", "2b", "1/3", "2/3", 0], ["Ca", "2b", "1/3", "2/3", 0.3845], ["Sn", "6c", 0.1643, 0.8357, 0.6693], ["O", "2a", 0, 0, 0.065], ["O", "2b", "1/3", "2/3", 0.7772], ["O", "6c", 0.161, 0.839, 0.2626], ["O", "6c", 0.4765, 0.5235, 0.5597]], "relaxed_in": "r²SCAN", "starting_structure": "a calculated one from the Alexandria database"}, "values": {"refractive_index_at_long_wavelengths": 1.82, "electronic_permittivity": 3.32, "refractive_index_at_589_nm": 1.85, "refractive_index_at_589_nm_by_polarisation": {"across c": 1.88, "along c": 1.8}, "birefringence_at_long_wavelengths": 0.079, "birefringence_at_589_nm": 0.083, "abbe_number": 37, "onset_of_direct_absorption_at_1_per_μm_eV": 4.25, "onset_above_band_gap_eV": 0.33, "onset_of_direct_absorption_at_10_per_μm_eV": 5.41, "direct_absorption_at_589_nm_per_μm": 0, "efficiency_of_an_ideal_solar_cell_0.5_μm_thick_by_direct_absorption_percent": 0.0}, "ground_state": {"method": "r²SCAN", "program": "dft", "energy_above_hull_meV_per_atom": 81, "magnetic_order": "none"}, "notes_on_the_results": {"notes": ["Every transition is moved up by 1.09 eV, which makes the least direct gap 3.95 eV, as in HSE06. The band gap in HSE06 is 3.92 eV, and without phonons nothing is absorbed between the two.", "The transition across r²SCAN's least direct gap, at Γ, is forbidden or nearly so: its Kane energy 2|p|²/m is under 0.01 eV. The first transition at that point whose mean Kane energy is 1 eV or more lies 0.51 eV higher.", "Some polarisation reaches 1 per μm at 4.23 eV, and at 4.32 eV all of them do, a spread of 0.08 eV. By axis, it is first reached at 4.32 eV across c and 4.23 eV along c.", "Up to 11 eV, the mean ε₂, smoothed, has peaks of 4.0 at 8.7 eV and 5.1 at 9.8 eV.", "The remaining notes are on the crystal's structure and ground state.", "Another structure of this formula, one from the Materials Project in space group C2/m, lies 65 meV per atom below the crystal."]}, "run_times": {"this_property": ["HSE06 single point with band energies (26 atoms, 48 k-points, bands at 5 k-points): 1.8 min on 16 vCPUs (AMD EPYC).", "r²SCAN single point with independent-particle optics, 2 runs (26 atoms, 75 k-points): 37 s (1 k-point for the optics, 62 empty bands) and 11 min (99 empty bands) on 4 vCPUs (AMD EPYC).", "Together these used 76 vCPU-minutes."]}}